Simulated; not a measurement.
{"formula": "LiSmO2", "space_group": "P2_1/c", "property": "band gap under pressure", "method": {"name": "r²SCAN, from cells of slightly less and more volume with the shape and atoms relaxed, at 0 K", "program": "our DFT code", "known_error": "In our tests of r²SCAN on nine mostly stiff crystals without moments, the gap's dE/d ln V was on average 1.0 eV from the measured one and its dE/dP 7 meV per GPa, though a soft crystal's error per GPa can be many times that; none of those tests used our PAW files with 4f in the core."}, "notes": ["With 4f held in the core, the band edges are those of the other electrons, and the real crystal may have a 4f level between them.", "The remaining notes are on the crystal's structure and ground state.", "Sm is calculated as trivalent, with its 4f electrons held in the core, so their moment and levels are left out. Its PAW file is pslibrary's, regenerated with an added f projector that was set by agreement with VASP.", "Sm's empty 4f level may really lie below the conduction band, and narrow the gap.", "The gap in r²SCAN is usually too narrow, unless a real 4f level lies inside it."], "caution": "The crystal's structure or ground state is in some doubt; see the notes after the results.", "structure": {"cell": {"a": 5.686, "b": 5.995, "c": 5.675, "beta": 102.68}, "sites": [["Li", "4e", 0.1629, 0.1394, 0.1775], ["Sm", "4e", 0.2985, 0.5699, 0.1959], ["O", "4e", 0.072, 0.6331, 0.7956], ["O", "4e", 0.4143, 0.2387, 0.9835]], "relaxed_in": "r²SCAN", "starting_structure": "a calculated one from the Materials Project"}, "values": {"gap_slope_with_pressure_meV_per_GPa": -12.0, "gap_slope_with_log_volume_eV": 1.39, "least_direct_gap_slope_with_log_volume_eV": 1.84, "hydrostatic_bulk_modulus_GPa": 115}, "ground_state": {"method": "r²SCAN", "program": "our DFT code", "energy_above_hull_meV_per_atom": 0, "band_gap_eV": 4.2, "magnetic_order_without_4f_moments": "none"}, "notes_on_the_results": {"notes": ["With 2% less and more volume (steps of 0.02 in ln V), and the shape and atoms relaxed, the pressure changes by +2.35 and −2.26 GPa, which is a bulk modulus of 115 GPa. Each 1% of volume changes a by 0.28%, b by 0.15% and c by 0.53%, and the angles too.", "The r²SCAN gap changes by −32 meV when squeezed and by +24 meV when stretched, so dE/d ln V is 1.39 eV and dE/dP is −12.0 meV per GPa.", "The least direct gap changes by −40 meV when squeezed and by +34 meV when stretched, so its dE/d ln V is 1.84 eV and its dE/dP is −16.0 meV per GPa.", "The remaining notes are on the crystal's structure and ground state.", "Only estimates put some other structures of this formula higher, so one may still be lower. They rest partly on a stored DFT result in VASP's r²SCAN, shifted by a fit to the scale of our DFT code's r²SCAN, and partly on a structure that a learned potential relaxed, and DFT didn't."]}, "run_times": {"this_property": ["Our DFT code, r²SCAN relaxation in a fixed cell, 9 runs (16 atoms, 224 k-points): from 14 s (2 steps) to 24 s (4 steps) on 16 vCPUs (AMD EPYC), summing to 2.9 min.", "Our DFT code, r²SCAN single point with band energies, 2 runs (16 atoms, 48 k-points, bands at 56 k-points): 15 s each on 4 vCPUs (AMD EPYC).", "Our DFT code, r²SCAN single point with band energies (16 atoms, 48 k-points, bands at 69 k-points): 8 s on 16 vCPUs (AMD EPYC).", "Together these used 50 vCPU-minutes."]}}